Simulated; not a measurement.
{"formula": "BiOCl", "space_group": "P4/nmm", "property": "a first look at the phonon spectrum and its stability", "method": {"name": "harmonic phonons in a learned potential, starting from the crystal as relaxed in r²SCAN+rVV10", "program": "the learned potential PET-OMAD", "settings": {"potential": "PET-OMAD"}, "run_in": "PET-OMAD", "by_quantity": ["standard entropy: PET-OMAD, harmonic, on a structure that the potential relaxed and DFT didn't, at 298 K", "heat capacity: PET-OMAD, harmonic, at constant volume, on a structure that the potential relaxed and DFT didn't, at 298 K", "highest phonon at Γ without LO–TO splitting: PET-OMAD, harmonic, on a structure that the potential relaxed and DFT didn't"], "in_general": "The potential, and not DFT, relaxes the crystal. Force constants come from moving each atom in a supercell. A potential has no electric fields or spins, so the LO–TO splitting is missing. In PET-MAD, 14 of 217 non-magnetic crystals known at room temperature have imaginary modes, and nine in ten of the stable ones' entropies lie within 8% of measured ones (CRC Handbook; Robie and Hemingway, 1995). The potential gives the forces, and no DFT is run. Our own scripts relax the crystal, and find the force constants and frequencies at the calculated wavevectors. phonopy interpolates, and the scripts sum over its modes.", "caveats": ["The potential has no electric fields, so a polar insulator's LO–TO splitting is missing, and the top of its spectrum may be too low. PET-OMAD learned no dispersion forces, so the low modes that move whole layers, chains or molecules are unsure."]}, "notes": ["Harmonic phonons in the learned potential PET-OMAD, which learned PBEsol, from moving each atom in a supercell at least 14 Å across. The potential itself relaxed the crystal, to 18.48 Å³ per atom, and every value here is for that structure, which DFT didn't relax. The potential has no electric fields, so a polar insulator's LO–TO splitting is missing, and the top of its spectrum may be too low. PET-OMAD learned no dispersion forces, so the low modes that move whole layers, chains or molecules are unsure.", "Dispersion: every mode's frequency in cm⁻¹ along three lines from Γ, in the reciprocal axes of the conventional cell, up to the wave that doubles the primitive cell. A point with * is interpolated."], "values": {"has_no_imaginary_phonon_by_a_learned_potential": true, "lowest_optical_phonon_at_Γ_(negative_if_imaginary)_by_a_learned_potential_in_cm⁻¹": 70, "highest_phonon_at_Γ_without_the_LO_shift_by_a_learned_potential_in_cm⁻¹": 467, "lowest_phonon_among_the_waves_that_double_the_cell_(negative_if_imaginary)_by_a_learned_potential_in_cm⁻¹": 24, "most_imaginary_phonon_(negative_or_0_if_there_is_none)_by_a_learned_potential_in_cm⁻¹": 0, "top_of_the_phonon_spectrum_by_a_learned_potential_in_cm⁻¹": 522, "mean_phonon_frequency_by_a_learned_potential_in_cm⁻¹": 206, "ratio_of_the_lowest_phonon_gap's_upper_edge_to_its_lower_(1_if_there_is_no_gap)_by_a_learned_potential": 1.32, "zero-point_energy_by_a_learned_potential_in_meV_per_atom": 38.3, "vibrational_entropy_at_298_K_by_a_learned_potential_in_J/(K·mol_of_atoms)": 32.2, "harmonic_heat_capacity_at_298_K_by_a_learned_potential_in_J/(K·mol_of_atoms)": 22.4}, "structure": {"origin_choice": 2, "cell": {"a": 3.887, "c": 7.377}, "sites": [["Bi", "2c", 0.25, 0.25, 0.17], ["O", "2a", 0.75, 0.25, 0], ["Cl", "2c", 0.25, 0.25, 0.6492]], "relaxed_in": "r²SCAN+rVV10", "starting_structure": "a measured one from the Crystallography Open Database"}, "notes_on_the_results": {"notes": ["Stability: no mode is imaginary at the wavevectors that were calculated, and the interpolation finds none between them, though it can miss a weak instability to a uniform strain.", "At Γ the optical modes are at 70 (×2), 92 (×2), 131, 139, 141 (×2), 190, 291 (×2), 389, 433 (×2) and 467 cm⁻¹. The whole spectrum's top is 522 cm⁻¹.", "On the zone's boundary, where a wave doubles the cell, the lowest mode at each point is 24 cm⁻¹ at Z, 62 cm⁻¹ at X, 62 cm⁻¹ at R, 75 cm⁻¹ at M and 76 cm⁻¹ at A. The softest has 91% of its kinetic energy on Bi, and moves the atoms mostly perpendicular to c. Bi moves furthest.", "Branches, with each element's share of their kinetic energy: 12 from 0 to 191 cm⁻¹ (49% Bi, 49% Cl); 6 from 251 to 522 cm⁻¹ (97% O). The gap between them is 60 cm⁻¹ wide, and the frequency of its upper edge is 1.32 times that of its lower edge.", "The mean frequency is 206 cm⁻¹. By element it is 96 for Bi, 377 for O and 145 for Cl. At 298 K the root-mean-square displacement along one axis, averaged over all directions, is 0.091 Å for Bi, 0.090 Å for O and 0.114 Å for Cl.", "The zero-point energy is 38.3 meV per atom, and the vibrational free energy, with it, is −14 meV per atom at 298 K, −143 at 600 K and −373 at 1000 K. At 298 K the entropy is 32.2 and the heat capacity at constant volume 22.4 J/(K·mol of atoms), which is 90% of 3R. These leave out anharmonicity, thermal expansion and any part of the electrons or spins.", "Along (ζ, 0, 0), ζ = 0: 0 (×3), 70 (×2), 92 (×2), 131, 139, 141 (×2), 190, 291 (×2), 389, 433 (×2), 467; ζ = 1/8*: 19, 27, 43, 69, 87, 99, 133, 134, 143, 143, 147, 187, 300, 343, 387, 429, 430, 463; ζ = 1/4: 39, 46, 68, 77, 110, 116, 131, 137, 141, 147, 156, 184, 324, 379, 410, 420, 431, 452; ζ = 3/8*: 55, 56, 65, 88, 125, 133, 133, 134, 144, 149, 149, 179, 354, 376, 388, 404, 428, 448; ζ = 1/2: 62 (×2), 74 (×2), 128 (×2), 143 (×2), 145 (×2), 165 (×2), 378 (×2), 382 (×2), 423 (×2).", "Along (ζ, ζ, 0), ζ = 0: as above; ζ = 1/8*: 26, 31, 62, 79, 90, 118, 134, 134, 141, 146, 154, 185, 299, 378, 381, 420, 426, 463; ζ = 1/4: 52, 57, 89, 93, 100, 116, 134, 135, 142, 147, 152, 184, 267, 364, 376, 385, 455, 467; ζ = 3/8*: 61, 74, 85, 92, 105, 129, 139, 141, 151, 152, 154, 173, 252, 312, 335, 341, 475, 479; ζ = 1/2: 75 (×2), 86 (×2), 123 (×2), 152 (×2), 154 (×2), 158 (×2), 262 (×2), 318 (×2), 486 (×2).", "Along (0, 0, ζ), ζ = 0: as above; ζ = 1/8*: 10 (×2), 13, 70 (×2), 94 (×2), 133, 140 (×2), 144, 190, 291 (×2), 389, 433 (×2), 475; ζ = 1/4*: 17 (×2), 24, 70 (×2), 99 (×2), 132, 136 (×2), 159, 191, 291 (×2), 389, 433 (×2), 495; ζ = 3/8*: 22 (×2), 31, 70 (×2), 106 (×2), 130 (×2), 131, 175, 190, 291 (×2), 389, 433 (×2), 514; ζ = 1/2: 24 (×2), 33, 70 (×2), 111 (×2), 125 (×2), 131, 184, 187, 291 (×2), 389, 433 (×2), 522."]}, "run_times": {"this_calculation": ["The learned potential PET-OMAD, relaxation, and finite-displacement phonons in a supercell (192 atoms, 36 displacements): 24 s on 4 vCPUs (Intel Xeon).", "phonopy, phonon spectrum and thermal properties from given force constants (6 atoms): 1 s on 4 vCPUs (Intel Xeon).", "phonopy, phonon dispersion from given force constants (6 atoms): 2 s on 4 vCPUs (Intel Xeon).", "Together these used 1.8 vCPU-minutes."]}}